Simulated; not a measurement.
{"step": "cyclo[C(CH2CH3)CH2CH2CH2CH]* → cyclo[C(CH2CH3)CH2CH2CHCH]* + H*", "face": "CsCl-type RuSi(110)", "about": "Part of a network of reactions for the thermal atomic layer deposition of RuSi on itself. The slab was cut from the crystal at rev-vdW-DF2's lattice (a = 2.931 Å), and is 6.3 Å thick, with its lowest 50% of atoms held and Ru and Si outermost. In rev-vdW-DF2 it had the lowest surface energy of 8 endings of 5 low-index faces that aren't polar, each in its smallest cell, at chemical potentials midway between those of the film's equilibria with its two neighbouring solids. In rev-vdW-DF2's tests of this slab with Cl, CO and an adatom, a finer k-mesh than the energies' moved an energy of adsorption by up to 0.03 eV (1.5%), a wider cell (where the site was the same) by 0.02 eV (1.1%), and more held layers by 0.04 eV (2.2%), where the percentages are of those energies' mean size. The film is taken to be this form of the crystal, though it may grow in another, or be amorphous.", "method": "Plane-wave PAW DFT in our DFT code. rev-vdW-DF2 made the structures and vibrations, from starts that learned potentials proposed, and r²SCAN+rVV10, optB88-vdW and RPBE are single points on those structures. optB88-vdW is close kin to rev-vdW-DF2, so their agreement shows little, and RPBE has no dispersion, so it binds large fragments too weakly. A star marks what is adsorbed. Each fragment is alone in its cell on a clean face, where a film that grows is crowded and rough. Energies are electronic, with no zero-point energy unless they say so. The slab is Ru32Si32, with its lowest 32 atoms held, in a cell of 0.97 nm² by 22.5 Å, with a dipole correction. Its k-mesh is 2×2 shifted for structures and 3×3 for energies, which are extrapolated from a Gaussian smearing of 0.2 eV. Each energy had a search for lower electronic states. rev-vdW-DF2's also tested for a magnet, and the other methods have spin only where it found one. Wavenumbers are with the slab held still, so by the reduced mass the stretch of a bond to one of its atoms is too low, by up to about half where that atom is much the lighter. Reactants and products are each at their lowest found, and apart, from runs that aren't among those timed here. Free molecules and solids were relaxed in rev-vdW-DF2 too, in cells and meshes of their own, and each method has one cutoff for them and the slab. Atoms count as bonded within 1.22 times the sum of their covalent radii plus 0.1 Å, and hollows of different stacking aren't told apart.", "search": "The learned potential PET-MAD began 18 scans and 40 guesses with the bonds half made, and refined the lowest, which it also tried at 24 other places. Another learned potential climbed from 32 copies of the lowest tops. DFT tried 4 of the lowest paths, and a lower one may exist. Moves between sites and conformers are taken to be faster than the step. One calculator jumped between all these structures, which is the likely cause of any warning on its trajectory's energy.", "known_errors": ["Against 15 barriers of small molecules on Ru, Rh, Ir and NiAl, derived from measurements (three are those of functionals that match molecular beams, one of them RPBE), the mean absolute error was 0.41 eV (46% of the mean size) in rev-vdW-DF2, 0.50 (55%) in r²SCAN+rVV10, 0.35 (39%) in optB88-vdW and 0.16 (18%) in RPBE. On average rev-vdW-DF2 put the 7 from the gas 0.56 eV (77%) too low, the 5 splittings on the surface 0.29 eV (31%) too low and the 3 recombinations 0.28 eV (22%) too high. In rev-vdW-DF2, 29 differences between them of over 0.2 eV (0.87 on average) were 58% off, and 86% had the right sign. So rev-vdW-DF2 missed our pass mark (0.2 eV and 25%, with differences under 50% off and 85% right in sign). RPBE met it. Trends between faces are barely tested. No measured case had a halogen, a precursor or a large ligand, or was on Mo or a silicide.", "A random 162 steps were searched again on PET-MAD alone, about three times as hard and from another seed. In rev-vdW-DF2 its top was over 0.1 eV lower (about 14% of a typical barrier) in 24, and that much higher in 11. Only 10 of the lower ones were converged saddles that lead to the products, and those were at most 0.5 eV lower.", "As a test of the program alone, VASP made r²SCAN+rVV10 single points on the same structures for 1099 steps of smaller fragments without spin. Its barriers differed from our DFT code's by a mean 0.004 eV (0.6% of their mean size), and by at most 0.03."], "outcome": "The top is a saddle that was converged on DFT's forces, with a negative curvature along its mode. DFT relaxations from its two sides gave the structures before and after it. Those could stop at 0.05 eV/Å, so either may be a shelf and no true minimum.", "top_above_the_reactants_eV": {"rev-vdW-DF2": 0.86, "r²SCAN+rVV10": 0.89, "optB88-vdW": 0.97, "RPBE": 1.1, "range": "0.24 eV, 25% of their mean size (0.11 eV without RPBE)"}, "top_above_the_free_molecule_eV": {"rev-vdW-DF2": -0.07, "r²SCAN+rVV10": -0.14, "optB88-vdW": 0.06, "RPBE": 1.67, "range": "1.81 eV, 373% of their mean size (0.20 eV without RPBE)", "signs": "differ"}, "reaction_energy_eV": {"rev-vdW-DF2": 0.27, "r²SCAN+rVV10": 0.31, "optB88-vdW": 0.34, "RPBE": 0.54, "range": "0.27 eV, 74% of their mean size (0.07 eV without RPBE)", "signs": "agree"}, "rates": {"about": "By transition-state theory, at kT/h over the highest in free energy of the top and the two sides, with no tunnelling, diffusion or count of equivalent paths. Where two fragments meet, a constant is per site, and is to be multiplied by both coverages. The adsorbate's atoms vibrate harmonically on a rigid slab, with imaginary modes and those under 50 cm⁻¹ raised to that, which understates the entropy of what is loosely bound.", "°C": [200, 300, 400], "forward": {"rev-vdW-DF2_zero_point_change_to_the_top_eV": -0.15, "rev-vdW-DF2_prefactor_over_the_top_at_300_°C_per_s": "2.7e+12", "log10_rate_constant_per_s": {"rev-vdW-DF2": [4.9, 6.2, 7.2], "r²SCAN+rVV10": [4.5, 5.9, 7.0], "optB88-vdW": [3.6, 5.2, 6.3], "RPBE": [2.2, 4.1, 5.4], "range": [2.7, 2.1, 1.8], "range_without_RPBE": [1.3, 1.0, 0.9]}}, "backward": {"rev-vdW-DF2_zero_point_change_to_the_top_eV": 0.01, "rev-vdW-DF2_prefactor_over_the_top_at_300_°C_per_s": "4.9e+12", "log10_rate_constant_per_s": {"rev-vdW-DF2": [6.4, 7.5, 8.3], "r²SCAN+rVV10": [6.4, 7.5, 8.3], "optB88-vdW": [5.9, 7.1, 7.9], "RPBE": [6.6, 7.7, 8.4], "range": [0.7, 0.6, 0.5], "range_without_RPBE": [0.5, 0.4, 0.4]}}, "from_the_gas": {"about": "Of an ideal gas that is trapped at every collision, and then either leaves or takes this step, on 15 sites a nm².", "collisions_per_site_and_s_at_10_Pa": [8200.0, 7500.0, 6900.0], "log10_chance_per_collision": {"rev-vdW-DF2": [-3.9, -4.1, -4.2], "r²SCAN+rVV10": [-3.1, -3.5, -3.7], "optB88-vdW": [-5.2, -5.2, -5.2], "RPBE": [-22.4, -19.4, -17.2], "range": [19.3, 15.9, 13.5], "range_without_RPBE": [2.1, 1.7, 1.5]}}}, "in_rev-vdW-DF2": {"apart": {"cyclo[C(CH2CH3)CH2CH2CH2CH]*": "C to 1 Ru (×2)", "cyclo[C(CH2CH3)CH2CH2CHCH]*": "C to 1 Ru (×3)", "H*": "H to 1 Ru"}, "along_the_path": {"before": {"eV_against_the_top_on_the_structures_mesh": -0.74, "parting_C11–H12_Å": 1.12, "bonded": "C to 1 Ru (×2)"}, "top": {"eV_against_the_top_on_the_structures_mesh": 0.0, "parting_C11–H12_Å": 1.67, "bonded": "C to 1 Ru (×3); H to 1 Ru"}, "after": {"eV_against_the_top_on_the_structures_mesh": -0.23, "parting_C11–H12_Å": 2.53, "bonded": "C to 1 Ru (×3); H to 2 Ru and 1 Si"}}, "at_the_top": {"bonds_to_the_slab_Å": {"C8–Ru(s)": [2.35], "C9–Ru(s)": [2.32], "C11–Ru(s)": [2.31], "H12–Ru(s)": [1.65]}, "own_bonds_Å": {"C1–C5": 1.52, "C5–C8": 1.51, "C8–C9": 1.42, "C9–C11": 1.49, "C11–C14": 1.55, "C8–C17": 1.53, "C14–C17": 1.55}, "bader_charge_e": -0.24, "bader_charges_e": {"C1": 0.02, "C5": 0.07, "C8": -0.09, "C9": -0.12, "C11": -0.11, "C14": 0.02, "C17": 0.03}, "work_function_eV": {"clean": 5.14, "with_it": 3.99}, "d_band_centre_of_the_bonded_atoms_when_clean_eV": -1.33, "largest_move_of_a_slab_atom_Å": 0.24, "wavenumbers_cm-1": "712i 70 91 107 125 164 183 218 222 274 334 390 403 470 563 615 709 743 777 814 876 919 944 950 977 1017 1027 1054 1057 1115 1157 1199 1211 1224 1245 1261 1288 1314 1343 1372 1396 1411 1422 1428 1441 1873 2727 2868 2906 2916 2927 2939 2960 2960 3004 3012 3018", "structure_Å": "C1 0.00 0.00 3.06; H2 0.81 -0.71 3.26; H3 0.19 0.42 2.04; H4 0.08 0.85 3.76; C5 -1.38 -0.64 3.13; H6 -2.14 0.08 2.78; H7 -1.61 -0.84 4.19; C8 -1.56 -1.97 2.43; C9 -2.88 -2.38 2.08; H10 -3.73 -1.71 2.23; C11 -3.10 -3.84 2.25; H12 -3.17 -5.21 1.31; H13 -4.04 -4.06 2.77; C14 -1.83 -4.36 2.97; H15 -1.39 -5.25 2.50; H16 -2.11 -4.65 4.00; C17 -0.82 -3.18 3.00; H18 0.12 -3.42 2.48; H19 -0.53 -2.94 4.04; Ru(s) -1.78 -1.91 0.09; Ru(s) -3.54 -4.24 0.02"}}, "notes": ["In RPBE the reactant lies above the free molecule at this structure, so that method's rates here mean little.", "No barrier was sought between the gas and its adsorbed state."], "run_times": ["a search for a fragment's poses with the learned potential PET-MAD (83 atoms): 460 s on 16 vCPUs (AMD EPYC).", "a search for a step's saddles with the learned potential PET-MAD (83 atoms): 320 s on 16 vCPUs (AMD EPYC).", "rev-vdW-DF2 search for a saddle and its ends in our DFT code, with the learned potential PET-MAD choosing the steps, 2 runs (83 atoms): 465 to 1,081 s each on 16 vCPUs (AMD EPYC, Intel Xeon).", "rev-vdW-DF2 relaxation of a slab in our DFT code (64 atoms): 22 s on 16 vCPUs (AMD EPYC).", "rev-vdW-DF2 single point on a slab in our DFT code, with a search for lower electronic states, 3 runs (64 to 83 atoms): 13 to 410 s each on 16 vCPUs (AMD EPYC, Intel Xeon).", "r²SCAN+rVV10 single point on a slab in our DFT code, with a search for lower electronic states, 2 runs (64 to 83 atoms): 57 to 94 s each on 16 vCPUs (AMD EPYC).", "optB88-vdW single point on a slab in our DFT code, with a search for lower electronic states, 2 runs (64 to 83 atoms): 25 to 44 s each on 16 vCPUs (AMD EPYC).", "RPBE single point on a slab in our DFT code, with a search for lower electronic states, 2 runs (64 to 83 atoms): 15 to 34 s each on 16 vCPUs (AMD EPYC).", "searches for saddles and their ends with a learned potential, and not DFT (83 atoms): 26 s on one shared H100.", "rev-vdW-DF2 force constants of an adsorbate by finite differences in our DFT code, 4 runs (83 atoms): 334 to 577 s each on 16 vCPUs (AMD EPYC, Intel Xeon)."]}